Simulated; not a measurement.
{"formula": "La2Pt4Al3Ge", "space_group": "P-4m2", "property": "electric field gradients and quadrupole couplings", "method": {"name": "r²SCAN", "program": "dft", "known_error": "These runs use's own PAW data, which differ from the ground state's."}, "notes": ["The gradients are for atoms at rest. Vzz is the tensor's principal value of largest size. A coupling is the size of eQVzz/h, for the isotope's tabulated quadrupole moment Q (Stone, IAEA, INDC(NDS)-0833, 2021). A site's number counts its element's sites in the structure's order.", "Spin–orbit coupling is left out, which can move the gradients at and beside Pt. In our tests it moved some heavy elements' by next to nothing, and Bi's in Bi₂Se₃ by over half."], "caution": "Some of these results are doubtful; see the notes after them.", "values": {"sites": {"La": {"Vzz_1e21_V_per_m2": 6.28, "asymmetry": 0.4, "isotope": "139La", "quadrupole_coupling_size_MHz": 31.3, "highest_NQR_line_MHz": 6.59}, "Pt1": {"Vzz_1e21_V_per_m2": 9.49, "asymmetry": 0.0, "Vzz_axis": "along c"}, "Pt2": {"Vzz_1e21_V_per_m2": 8.56, "asymmetry": 0.0, "Vzz_axis": "along c"}, "Pt3": {"Vzz_1e21_V_per_m2": 9.15, "asymmetry": 0.41, "Vzz_axis": "at right angles to c"}, "Al1": {"Vzz_1e21_V_per_m2": -1.66, "asymmetry": 0.0, "isotope": "27Al", "quadrupole_coupling_size_MHz": 5.87, "highest_NQR_line_MHz": 1.76}, "Al2": {"Vzz_1e21_V_per_m2": -1.09, "asymmetry": 0.08, "isotope": "27Al", "quadrupole_coupling_size_MHz": 3.88, "highest_NQR_line_MHz": 1.16}, "Ge": {"Vzz_1e21_V_per_m2": -3.85, "asymmetry": 0.0, "isotope": "73Ge", "quadrupole_coupling_size_MHz": 18.3, "highest_NQR_line_MHz": 3.04}}}, "structure": {"cell": {"a": 4.379, "c": 10.155}, "sites": [["La", "2g", 0, 0.5, 0.2538], ["Pt", "1a", 0, 0, 0], ["Pt", "1b", 0.5, 0.5, 0], ["Pt", "2g", 0, 0.5, 0.6296], ["Al", "1c", 0.5, 0.5, 0.5], ["Al", "2g", 0, 0.5, 0.8765], ["Ge", "1d", 0, 0, 0.5]], "relaxed_in": "r²SCAN", "starting_structure": "a calculated one from the Alexandria database"}, "ground_state": {"method": "r²SCAN", "program": "dft", "energy_above_hull_meV_per_atom": 24, "magnetic_order": "none"}, "notes_on_the_results": {"notes": ["At Pt1, a coarser mesh of k-points changes the gradient by 6%.", "At Pt2, a coarser mesh of k-points changes the gradient by 8%.", "By Löwdin's projections in the DFT code, Pt1's d orbitals hold 9.06 electrons, and dxy + dx²−y² − (dxz + dyz)/2 − dz² is −0.05, with z along the axis of Vzz; Pt2's d orbitals hold 9.06 electrons, and dxy + dx²−y² − (dxz + dyz)/2 − dz² is −0.04, with z along the axis of Vzz; Pt3's d orbitals hold 8.99 electrons, and dxy + dx²−y² − (dxz + dyz)/2 − dz² is +0.01, with z along the axis of Vzz. These counts move charge from anions to cations, so they compare only between sites with like neighbours, and to about 0.03 electron. A positive imbalance makes Vzz more positive, but uneven p orbitals, which aren't counted, often outweigh it.", "The gradient at Pt1, Pt2 and Pt3 is what is left of large parts that cancel.", "At La, Al1, Al2 and Ge, a coarser mesh of k-points may change the gradient by up to a quarter, or by 0.04 × 10²¹ V/m² where it is small.", "We haven't compared a gradient at Pt1, Pt2 and Pt3 with measurement, so the known error doesn't cover it."]}, "run_times": {"this_property": ["r²SCAN single point with electric field gradients (10 atoms, 2,028 k-points): 96 s on 4 vCPUs (Intel Xeon).", "r²SCAN single point with electric field gradients on a coarser k-mesh as a check (10 atoms, 968 k-points): 2.2 min on 4 vCPUs (Intel Xeon).", "r²SCAN single point (10 atoms, 432 k-points): 39 s on 4 vCPUs (AMD EPYC).", "Together these used 18 vCPU-minutes."]}}